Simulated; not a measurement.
{"formula": "CuAsBrCl6", "space_group": "P1", "property": "one free layer's structure and bands, and the energy to peel it off the crystal", "method": {"name": "r²SCAN+rVV10", "program": "dft", "known_error": "Layers with moments or a Hubbard U are all but untested against measurement, and in our tests of r²SCAN+rVV10 on others its exfoliation energies lay within the wide scatter of measurements for three crystals and 35% under the one measurement for a fourth, the gaps of 11 monolayers were on average a fifth narrower than tunnelling spectra give on a substrate (which itself narrows them), and the ionisation energies of three dichalcogenides were within 0.15 eV of the usual values on a substrate, so that with the narrow gaps their affinities came out 0.4 to 0.6 eV too large, while wide-gap BN's ionisation energy was 1.5 eV too small."}, "notes": ["A layer's two faces differ, and the crystal's layers all point one way, so the free layer's energy includes that of the field across it, which the crystal lacks.", "The gap is called direct or indirect in the zone of the layer's magnetic cell.", "Here k is in the reciprocal vectors of the layer's cell.", "The layer is polar, so its ionisation energies and affinities are for its lower face and then its upper one, by the heights in its structure.", "The layer's values leave out spin–orbit coupling.", "The free layer keeps the order of spins that it has within the crystal, and no other was tried.", "The layer was relaxed with about 14 Å of vacuum between its images, keeping its symmetry, and wasn't tested for distortions or unstable vibrations. Its cell is converged to about 0.3% by its stress, with any steps made between relaxations in fixed cells.", "The space group and the ground state are the bulk crystal's, as are the sizes of the errors in the later notes, though their warnings about the method hold for the layer too.", "The remaining notes are on the crystal's structure and ground state.", "Without a U, the gap in r²SCAN+rVV10 of a compound with moments on an open d shell can be several times too narrow.", "r²SCAN+rVV10 can choose the wrong magnetic order, or give one to a crystal that really has none."], "caution": "Some of these results are doubtful; see the notes after them.", "structure": {"free_layer": {"layer_group_in_its_standard_setting": "p1", "cell": {"a": 6.824, "b": 12.567, "gamma": 90.5}, "columns": ["element", "x", "y", "height_Å", "moment_within_its_sphere_μB"], "atoms": [["Cu", 0.006, 0.9985, 0.039, 0.54], ["Cu", 0.506, 0.4985, 0.039, -0.54], ["As", 0.0049, 0.5101, 1.492, 0.0], ["As", 0.5049, 0.0101, 1.492, 0.0], ["Br", 0.2495, 0.7442, -1.46, 0.0], ["Br", 0.7495, 0.2442, -1.46, 0.0], ["Cl", 0.0184, 0.1223, -1.576, 0.09], ["Cl", 0.5183, 0.6223, -1.576, -0.09], ["Cl", 0.4818, 0.365, -1.464, -0.09], ["Cl", 0.9818, 0.865, -1.464, 0.09], ["Cl", 0.029, 0.4824, -0.641, 0.0], ["Cl", 0.529, 0.9824, -0.641, 0.0], ["Cl", 0.3637, 0.1638, 1.485, 0.0], ["Cl", 0.8637, 0.6638, 1.485, 0.0], ["Cl", 0.1805, 0.9093, 1.576, 0.07], ["Cl", 0.3403, 0.5954, 1.576, -0.07], ["Cl", 0.6805, 0.4093, 1.576, -0.07], ["Cl", 0.8403, 0.0954, 1.576, 0.07]], "relaxed_in": "r²SCAN+rVV10"}, "bulk_crystal": {"cell": {"a": 6.795, "b": 6.886, "c": 7.235, "alpha": 105.11, "beta": 105.24, "gamma": 119.65}, "sites": [["Cu", "1a", 0, 0, 0], ["As", "1a", 0.644, 0.4068, 0.0331], ["Br", "1a", 0.8503, 0.1151, 0.4891], ["Cl", "1a", 0.0826, 0.8203, 0.2013], ["Cl", "1a", 0.214, -0.0402, 0.8245], ["Cl", "1a", 0.4638, 0.5738, 0.9227], ["Cl", "1a", 0.6191, 0.4627, 0.3327], ["Cl", "1a", 0.7122, -0.0218, 0.7271], ["Cl", "1a", 0.9952, 0.2717, 0.252]], "relaxed_in": "r²SCAN+rVV10", "starting_structure": "a calculated one from the Alexandria database"}}, "values": {"exfoliation_energy_meV_per_Å2": 11.6, "exfoliation_energy_meV_per_atom": 55, "layer_band_gap_eV": 0.9, "layer_gap_is_direct": null, "layer_least_direct_gap_eV": 0.94, "layer_least_direct_gap_at": "Γ", "layer_ionisation_energy_eV": [7.31, 6.73], "layer_electron_affinity_eV": [6.42, 5.83], "layer_step_in_vacuum_level_eV": 0.59, "layer_magnetic_order": "antiferromagnetic", "layer_thickness_between_outermost_nuclei_Å": 3.15, "layer_strain_when_freed_percent": {"least": -2.0, "greatest": 3.0}, "layer_spacing_in_the_crystal_Å": 5.91, "shortest_contact_between_layers_Å": 3.17}, "ground_state": {"method": "r²SCAN+rVV10", "program": "dft", "energy_above_hull_meV_per_atom": 80, "magnetic_order": "antiferromagnetic"}, "notes_on_the_results": {"notes": ["The layer's gap comes out indirect, with its valence top at k = (0.5, 0) and its conduction bottom at k = (0, 0.5), but by under 0.1 eV, too little for the method to settle.", "The layer's gap in HSE06 isn't given, since that is set up only for a layer with a gap of its own whose two faces' vacuum levels differ by under 0.5 eV.", "The cell given is the layer's magnetic one, with 2 times the area of its chemical cell.", "The shortest contact between the crystal's layers is As–Cl, which may be partly a chemical bond, unlike those in the van der Waals crystals of our tests.", "The remaining notes are on the crystal's structure and ground state.", "The crystal's relaxation moved far from the starting structure."]}, "run_times": {"this_property": ["r²SCAN+rVV10 single point, 8 runs (18 atoms, spin-polarised): from 26 s (15 k-points, cell with vacuum) to 51 s (105 k-points) on 16 vCPUs (Intel Xeon), summing to 5.4 min.", "r²SCAN+rVV10 relaxation in a fixed cell, 7 runs (18 atoms, 15 k-points, spin-polarised, cell with vacuum): from 43 s (4 steps) to 1.9 min (7 steps) on 16 vCPUs (Intel Xeon), summing to 8.6 min.", "r²SCAN+rVV10 single point with band energies, 2 runs (18 atoms, 15 k-points, spin-polarised, cell with vacuum): 2.4 min (bands at 82 k-points) and 5.0 min (bands at 116 k-points) on 16 vCPUs (Intel Xeon).", "Together these used 5.7 vCPU-hours."]}}